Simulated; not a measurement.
{"formula": "Mn4Co2GeSi", "space_group": "P-4m2", "property": "magnetic ground state among collinear orders", "method": {"name": "r²SCAN", "program": "dft", "known_error": "On metals of V to Ni other than oxides and halides in our tests, it told rightly whether a magnet has a net moment or is an antiferromagnet in 82 of 96, made strong magnets' net moments 14% too large on average, and gave moments to 13 of 22 that have no magnetic order. Its competing phases and elements may have used any of our builds. Put on one zero, their energies agreed within 0.13 meV per atom in nine of ten, but about one magnetic run in fifty ended in another state."}, "notes": ["The moments are spins alone, and a site's is that within a sphere whose radius is about 0.4 of its atom's shortest bond.", "A label such as Mn1 counts that element's sites, in the structure's order.", "The polarisation is averaged over about 0.1 eV.", "Moments that are too large can reverse the polarisation's sign, as they do in iron.", "r²SCAN puts the magnetic metals Cr, Fe and Co too low in energy beside many of their compounds, so one that has been made can seem unstable, most of all where that element is among its competing phases.", "In our tests r²SCAN made most magnetic metals' net moments too large, a few by over half. A weak moment can be several times too large, and even a large one may not be real.", "r²SCAN's large moments on Mn made several metals' volumes over 5% too large in our tests."], "caution": "Some of these results are doubtful; see the notes after them.", "structure": {"cell": {"a": 3.757, "c": 6.814}, "sites": [["Mn", "1a", 0, 0, 0], ["Mn", "1c", 0.5, 0.5, 0.5], ["Mn", "2g", 0, 0.5, 0.2553], ["Co", "2g", 0, 0.5, 0.7429], ["Ge", "1b", 0.5, 0.5, 0], ["Si", "1d", 0, 0, 0.5]], "relaxed_in": "r²SCAN", "starting_structure": "a calculated one from the Open Quantum Materials Database"}, "values": {"magnetic_order": "ferrimagnetic", "kind_of_order_is_decided_in_this_method": true, "net_moment_μB_per_formula_unit": 2.0, "magnetisation_T": 0.24, "site_moments_μB": {"Mn1": 3.3, "Mn2": 3.14, "Mn3": -2.99, "Co": 0.8}, "spin_polarisation_at_fermi_level_percent": 75, "list_of_orders": [{"order": "the ground state's order (spins opposed in none of the Co–Mn2 pairs at 2.50 Å, all of the Mn2–Mn3 pairs at 2.51 Å and all of the Mn1–Mn3 pairs at 2.56 Å)", "energy_meV_per_magnetic_atom": -168}, {"order": "spins opposed in none of the Co–Mn2 pairs at 2.50 Å, all of the Mn2–Mn3 pairs at 2.51 Å and half of the Mn1–Mn3 pairs at 2.56 Å (0.3 to 0.6 μB on Co)", "energy_meV_per_magnetic_atom": -116}, {"order": "spins opposed in all of the Co–Mn2 pairs at 2.50 Å, all of the Mn2–Mn3 pairs at 2.51 Å and none of the Mn1–Mn3 pairs at 2.56 Å (0.3 μB on Co)", "energy_meV_per_magnetic_atom": -39}, {"order": "parallel spins (1.5 μB on Co)", "energy_meV_per_magnetic_atom": 0}]}, "ground_state": {"method": "r²SCAN", "program": "dft", "energy_above_hull_meV_per_atom": 106}, "notes_on_the_results": {"notes": ["By their coarse meshes of k-points, the list's energies can be several meV off.", "The crystal's relaxation moved far from the starting structure.", "Spins are opposed in all of the Mn2–Mn3 pairs at 2.51 Å and in all of the Mn1–Mn3 pairs at 2.56 Å.", "This is the lowest state found from 36 collinear starts. The list's distances and energies, per Mn or Co atom, are from rougher runs with fewer k-points, on one structure close to the final one. With the two compared states relaxed and with the full k-points, this state lies 146 meV per Mn or Co atom below parallel spins. The list leaves out further states, from −17.1 up."]}}